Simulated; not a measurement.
{"material": "amorphous SiO₂/largely crystalline HfO₂ with an oxide layer of 75% Al and 25% Hg", "family": "dipole layers between amorphous silica and largely crystalline hafnia", "design": {"dopant": "Al", "codopant": "Hg", "share": 25}, "added_cations_1e14_per_cm2": {"Al": 5.44, "Hg": 1.81}, "method": "Learned potentials made this structure. NEP89 quenched the two films, and PET-MAD relaxed them, and then, with every mass set to 25 u, melted the middle of the stack at 5000 K, held it at 3200 K for 4.5 ps, cooled it to 1400 K in 9 ps and then to 100 K, and relaxed it. r²SCAN at 500 eV (PAW, Γ point, dipole correction) then relaxed it for up to 12 steps, towards 0.12 eV/Å. Atoms tagged 0 stayed where the potentials put them, and those tagged 2 moved as one body. The undoped stacks' and crystalline oxides' values were calculated beforehand in the DFT code, with the same PAW files. A threshold shift is the vacuum step of a blank, which is the same stack with a layer of HfO₂, less this stack's.", "check_against_measurements": "This method missed its check: for six elements, differences between mean shifts were 0.32 V off, where 0.25 was allowed and predicting no change gives 0.44. That supports a large change's direction, and not its size. The other quantities are unchecked. Measured with Al alone, in other stacks: +40 mV for each 10¹⁴/cm² (Suarez-Segovia et al., IEEE Electron Device Letters), and +0.12 V for 0.56 nm of its oxide (Zheng et al., IEEE Transactions on Electron Devices, 2022). No measured shift was compared for Hg.", "limits": "There is no silicon channel, gate metal or fixed charge, and the layer was put at the interface by hand. The potentials have no explicit long-range electrostatics. PET-MAD's energies favour large dipoles more than r²SCAN's do, so it probably exaggerates differences between layers. The slab's free faces can set its gap. The melt's height is fixed by an assumed volume for each oxide, which the added thickness mostly repeats.", "note": "This is one small glass. Its step scatters from glass to glass by 0.6 to 1.2 V, depending on the layer, so only the mean of many is a prediction. A state's shares are as the DFT code divides it among the atoms, and another division would give other shares.", "zero_of_the_shifts": "The blank only adds HfO₂ to HfO₂, which should shift nothing, yet its vacuum step lies 0.26 ± 0.05 V from that of the stack with no layer, for an unknown cause. So the zero of these shifts is unsure by about that much, and those from the blank were mostly more negative than the measured ones.", "threshold_shift_of_all_cells_V": {"mean": -0.363, "standard_error": 0.088, "cells": 101, "mean_from_the_stack_with_no_layer": -0.082}, "left_out_of_the_mean_because": "the gap was under 0.2 eV", "r2SCAN": {"vacuum_step_hafnia_less_silica_eV": -1.893, "slab_gap_eV": 0.032, "highest_filled_state_shares": {"O": 0.95, "Si": 0.0, "Hf": 0.04, "Al": 0.0, "Hg": 0.01}, "lowest_empty_state_shares": {"O": 0.76, "Si": 0.0, "Hf": 0.03, "Al": 0.01, "Hg": 0.2}, "threshold_shift_V": 0.791, "largest_force_left_eV_per_angstrom": 0.064, "dopants": {"Al": {"effective_coordination_number": 4.13, "oxygen_bond_angstrom": 1.795, "share_of_its_oxygens_on_Si": 0.44, "share_of_its_oxygens_on_Hf": 0.5}, "Hg": {"effective_coordination_number": 1.98, "oxygen_bond_angstrom": 2.169, "share_of_its_oxygens_on_Si": 0.5, "share_of_its_oxygens_on_Hf": 0.75}}, "Si_O_Si_bridges": 42, "oxygens_on_one_Si": 12, "O_O_bonds": 0}, "structure_from_the_learned_potentials": {"cell_angstrom": [10.5, 10.5, 29.0], "elements": "O Si O Si O O Si Si O Si O Si O O O O Si O O O O Si Si O O O Si O O O O O Si O O O O Si O O O O Si O O Si Si Si O O O Si O O Si O O O O O O Si Si O O O O O Si Si Si Si O O O O O Hf O Hf O Hf O O O O Hf O O O Hf O O O Hf Hf O O O O O Hf O O O Hf O O O O O Hf Hf Hf Hf Hf Hf O O Hf O O O O Hf Hf O Hf O O Hf O Hf O O O O Hf Hf Hf O O O O Al O Al O Hg O O Hg O O O Al O O Al O Al O Al", "tags": "1100011110000011101010000110011010101000100101000000110010011111111111001212111211112212122112111112212212221221121221222122121222221111221212111111111111111111111", "positions_angstrom": [[3.394, 2.025, 12.149], [7.589, 2.461, 12.875], [5.775, 4.204, 5.676], [0.482, 7.724, 6.319], [7.397, 4.171, 7.685], [0.013, 8.817, 12.106], [6.443, 1.122, 10.554], [4.174, 0.688, 14.736], [6.631, 3.762, 12.594], [7.151, 4.893, 6.239], [1.87, 5.605, 8.554], [2.647, 4.184, 8.564], [4.549, 8.046, 6.577], [10.038, 4.964, 7.55], [6.87, 2.478, 9.759], [5.885, 6.065, 11.357], [5.828, 7.06, 10.063], [0.224, 9.252, 5.774], [7.309, 7.791, 10.008], [6.677, 8.81, 7.69], [6.937, 1.202, 12.084], [1.114, 0.074, 6.227], [10.056, 5.0, 5.919], [2.691, 8.866, 8.48], [0.391, 0.531, 7.595], [2.697, 5.019, 14.834], [2.822, 6.707, 14.849], [0.072, 7.45, 7.894], [1.223, 1.496, 5.446], [10.087, 6.312, 9.943], [1.082, 1.871, 11.342], [8.544, 4.627, 5.415], [3.864, 0.534, 11.759], [0.797, 4.043, 5.439], [2.826, 3.084, 16.676], [3.434, 2.932, 5.73], [7.038, 10.327, 9.873], [5.918, 7.465, 7.208], [4.088, 4.281, 7.829], [10.306, 6.548, 5.437], [2.085, 7.502, 10.699], [8.363, 1.619, 7.78], [0.286, 5.98, 8.575], [10.294, 3.816, 10.384], [2.669, 10.062, 6.28], [7.069, 5.285, 12.212], [9.507, 0.617, 8.403], [7.537, 9.067, 9.035], [5.611, 6.534, 8.5], [2.092, 7.518, 6.267], [8.942, 9.605, 8.507], [4.738, 3.371, 6.633], [9.105, 2.523, 12.246], [9.624, 1.213, 9.904], [7.131, 2.637, 8.17], [1.788, 3.089, 7.692], [8.182, 5.079, 11.069], [5.706, 2.26, 7.403], [6.842, 6.506, 6.271], [7.775, 5.939, 13.49], [4.88, 0.854, 10.545], [10.093, 2.3, 10.977], [3.056, 8.605, 10.089], [4.625, 8.132, 10.252], [2.616, 0.716, 15.078], [2.902, 9.934, 11.052], [4.369, 7.048, 14.849], [2.79, 3.592, 10.062], [2.281, 2.962, 11.482], [9.752, 5.2, 11.032], [1.808, 2.898, 6.055], [3.081, 8.616, 6.914], [0.13, 2.252, 16.089], [1.886, 9.044, 23.581], [8.298, 4.265, 16.066], [5.386, 9.042, 23.577], [7.32, 6.153, 18.329], [0.328, 9.414, 19.289], [9.011, 10.26, 19.857], [3.637, 2.645, 23.144], [1.914, 7.367, 16.001], [2.898, 3.915, 18.521], [7.229, 9.344, 17.884], [5.009, 7.49, 17.478], [3.639, 4.114, 21.753], [7.138, 4.113, 21.762], [6.999, 4.641, 19.413], [1.895, 6.602, 23.526], [5.672, 0.482, 19.437], [0.136, 4.117, 21.765], [7.136, 2.64, 23.148], [7.152, 6.89, 15.79], [4.786, 2.25, 15.001], [8.886, 6.6, 23.533], [3.627, 1.007, 19.449], [10.5, 3.521, 19.543], [7.204, 1.127, 16.859], [9.896, 7.733, 18.538], [4.28, 8.943, 19.356], [1.89, 3.793, 23.573], [7.14, 1.388, 21.562], [5.202, 9.538, 17.698], [3.644, 6.643, 21.567], [0.128, 1.391, 21.567], [3.554, 0.379, 17.593], [5.389, 5.232, 22.05], [0.134, 9.363, 21.768], [7.139, 6.641, 21.571], [9.617, 6.85, 16.206], [3.635, 9.363, 21.761], [8.884, 3.792, 23.581], [0.916, 6.65, 17.541], [3.779, 7.063, 19.264], [3.638, 7.894, 23.154], [1.644, 1.25, 16.767], [0.136, 7.896, 23.161], [8.886, 5.233, 22.057], [1.93, 10.433, 20.026], [5.387, 1.349, 23.513], [7.136, 7.893, 23.158], [3.635, 1.388, 21.562], [0.582, 10.244, 17.581], [7.138, 9.36, 21.763], [5.388, 6.599, 23.527], [6.764, 2.914, 16.13], [0.135, 2.645, 23.151], [4.292, 2.847, 19.274], [5.387, 10.476, 22.044], [0.138, 6.644, 21.576], [8.884, 9.044, 23.585], [1.885, 10.48, 22.05], [5.384, 3.791, 23.574], [8.175, 7.608, 17.467], [1.907, 4.076, 12.519], [1.743, 4.752, 19.979], [9.16, 2.253, 18.986], [1.884, 1.353, 23.518], [8.884, 10.48, 22.051], [7.624, 0.961, 18.794], [1.889, 5.233, 22.051], [6.778, 3.124, 18.233], [8.882, 1.35, 23.524], [0.281, 4.606, 17.697], [5.189, 5.452, 19.906], [3.834, 3.762, 15.444], [5.303, 4.612, 16.033], [8.573, 5.833, 15.09], [4.447, 0.074, 13.216], [6.972, 9.813, 14.654], [0.039, 5.858, 12.288], [10.326, 4.875, 14.737], [8.968, 9.199, 13.257], [1.916, 6.862, 13.479], [5.094, 10.142, 15.635], [1.65, 2.28, 18.799], [1.151, 5.127, 13.618], [7.606, 2.174, 14.431], [8.95, 4.795, 20.0], [10.065, 3.855, 16.167], [2.967, 5.809, 17.837], [5.472, 6.441, 16.075], [1.829, 7.746, 19.052], [1.002, 7.439, 12.037]]}, "structure_after_r2SCAN": {"cell_angstrom": [10.5, 10.5, 29.0], "elements": "O Si O Si O O Si Si O Si O Si O O O O Si O O O O Si Si O O O Si O O O O O Si O O O O Si O O O O Si O O Si Si Si O O O Si O O Si O O O O O O Si Si O O O O O Si Si Si Si O O O O O Hf O Hf O Hf O O O O Hf O O O Hf O O O Hf Hf O O O O O Hf O O O Hf O O O O O Hf Hf Hf Hf Hf Hf O O Hf O O O O Hf Hf O Hf O O Hf O Hf O O O O Hf Hf Hf O O O O Al O Al O Hg O O Hg O O O Al O O Al O Al O Al", "tags": "1100011110000011101010000110011010101000100101000000110010011111111111001212111211112212122112111112212212221221121221222122121222221111221212111111111111111111111", "positions_angstrom": [[3.346, 2.061, 12.165], [7.497, 2.418, 12.834], [5.775, 4.204, 5.676], [0.482, 7.724, 6.319], [7.397, 4.171, 7.685], [-0.114, 8.81, 12.231], [6.389, 1.114, 10.516], [4.006, 0.664, 14.737], [6.564, 3.735, 12.578], [7.151, 4.893, 6.239], [1.87, 5.605, 8.554], [2.647, 4.184, 8.564], [4.549, 8.046, 6.577], [10.038, 4.964, 7.55], [6.853, 2.481, 9.763], [5.786, 6.038, 11.318], [5.771, 7.075, 10.052], [0.224, 9.252, 5.774], [7.249, 7.82, 10.041], [6.677, 8.81, 7.69], [6.889, 1.147, 12.051], [1.114, 0.074, 6.227], [10.056, 5.0, 5.919], [2.691, 8.866, 8.48], [0.391, 0.531, 7.595], [2.429, 4.992, 14.919], [2.561, 6.678, 14.91], [0.072, 7.45, 7.894], [1.223, 1.496, 5.446], [10.051, 6.299, 9.934], [1.025, 1.897, 11.396], [8.544, 4.627, 5.415], [3.799, 0.565, 11.758], [0.797, 4.043, 5.439], [2.587, 2.986, 16.701], [3.434, 2.932, 5.73], [6.979, 10.342, 9.809], [5.918, 7.465, 7.208], [4.088, 4.281, 7.829], [10.306, 6.548, 5.437], [1.95, 7.588, 10.728], [8.363, 1.619, 7.78], [0.286, 5.98, 8.575], [10.201, 3.794, 10.383], [2.669, 10.062, 6.28], [6.96, 5.268, 12.165], [9.507, 0.617, 8.403], [7.537, 9.067, 9.035], [5.611, 6.534, 8.5], [2.092, 7.518, 6.267], [8.942, 9.605, 8.507], [4.738, 3.371, 6.633], [9.037, 2.496, 12.274], [9.609, 1.184, 9.924], [7.131, 2.637, 8.17], [1.788, 3.089, 7.692], [8.083, 5.073, 11.034], [5.706, 2.26, 7.403], [6.842, 6.506, 6.271], [7.614, 5.953, 13.454], [4.821, 0.878, 10.55], [10.035, 2.287, 10.992], [2.993, 8.631, 10.091], [4.538, 8.105, 10.277], [2.434, 0.656, 15.072], [2.841, 9.97, 11.041], [4.102, 7.035, 14.89], [2.736, 3.618, 10.083], [2.225, 2.996, 11.499], [9.651, 5.185, 10.992], [1.808, 2.898, 6.055], [3.081, 8.616, 6.914], [-0.121, 2.198, 16.039], [1.482, 8.874, 23.595], [8.035, 4.239, 15.992], [4.982, 8.872, 23.591], [6.96, 5.99, 18.269], [-0.014, 9.314, 19.252], [8.628, 10.117, 19.845], [3.233, 2.474, 23.157], [1.633, 7.33, 16.052], [2.59, 3.798, 18.559], [6.896, 9.286, 17.797], [4.677, 7.374, 17.513], [3.235, 3.944, 21.766], [6.735, 3.943, 21.775], [6.617, 4.506, 19.387], [1.491, 6.431, 23.539], [5.327, 0.382, 19.298], [-0.268, 3.947, 21.778], [6.732, 2.47, 23.161], [6.882, 6.859, 15.772], [4.574, 2.247, 15.015], [8.482, 6.43, 23.546], [3.239, 0.872, 19.459], [10.128, 3.468, 19.541], [7.21, 1.161, 16.805], [9.551, 7.612, 18.567], [3.97, 8.834, 19.425], [1.486, 3.622, 23.587], [6.737, 1.218, 21.575], [4.818, 9.408, 17.696], [3.241, 6.472, 21.581], [-0.275, 1.221, 21.58], [3.15, 0.186, 17.618], [4.985, 5.061, 22.063], [-0.27, 9.192, 21.781], [6.736, 6.47, 21.584], [9.331, 6.825, 16.221], [3.231, 9.192, 21.774], [8.481, 3.621, 23.595], [0.599, 6.563, 17.55], [3.431, 6.959, 19.316], [3.234, 7.723, 23.168], [1.364, 1.153, 16.734], [-0.268, 7.726, 23.174], [8.483, 5.062, 22.071], [1.544, 10.318, 20.039], [4.984, 1.178, 23.527], [6.733, 7.722, 23.171], [3.232, 1.217, 21.575], [0.225, 10.166, 17.546], [6.735, 9.19, 21.776], [4.984, 6.428, 23.54], [6.51, 2.932, 16.049], [-0.269, 2.474, 23.165], [3.973, 2.705, 19.318], [4.984, 10.306, 22.058], [-0.265, 6.473, 21.589], [8.481, 8.873, 23.599], [1.481, 10.309, 22.064], [4.98, 3.62, 23.588], [7.851, 7.501, 17.489], [1.822, 4.097, 12.549], [1.361, 4.615, 19.989], [8.74, 2.172, 19.085], [1.481, 1.182, 23.532], [8.481, 10.31, 22.064], [7.302, 0.787, 18.79], [1.486, 5.063, 22.065], [6.386, 3.01, 18.127], [8.479, 1.179, 23.538], [-0.084, 4.52, 17.693], [4.816, 5.312, 19.896], [3.569, 3.722, 15.474], [5.048, 4.588, 16.018], [8.345, 5.834, 15.052], [4.335, 0.08, 13.232], [7.109, 10.126, 15.083], [-0.107, 5.838, 12.282], [10.105, 4.856, 14.733], [9.147, 9.408, 13.662], [1.709, 6.838, 13.522], [4.943, 10.204, 15.71], [1.329, 2.171, 18.776], [0.954, 5.094, 13.624], [7.416, 2.092, 14.4], [8.555, 4.685, 20.003], [9.806, 3.799, 16.116], [2.603, 5.698, 17.896], [5.208, 6.401, 16.081], [1.492, 7.678, 19.058], [0.868, 7.403, 12.049]]}, "run_times": ["melt and quench of 2 cells with the learned potential PET-MAD, 64 runs (163 atoms): 2,232 to 5,127 s each on 4 vCPUs (AMD EPYC, Intel Xeon).", "r²SCAN relaxation, 123 runs (163 atoms): 96 to 1,731 s each on 16 vCPUs (AMD EPYC, Intel Xeon).", "HSE06 single point, 3 runs (163 atoms): 412 to 767 s each on 16 vCPUs (AMD EPYC, Intel Xeon)."]}